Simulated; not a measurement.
{"formula": "La2Ti2O7", "space_group": "Cmc2_1", "property": "point defect", "of": {"defect": "Ti vacancy", "site_is_one_of": [["Ti", "4a", 0, 0.337, 0.4581], ["Ti", "4a", 0, 0.4392, 0.9973]]}, "method": {"name": "r²SCAN supercell at one k-point, searched from several starting structures in PBEsol, corrected for its size, and set against HSE06's band edges", "program": "VASP 6.6.1, with our DFT code for the band edges and the permittivity, and pydefect 0.10.1 for the correction"}, "notes": ["Charges from +4 to −4 were calculated, in a supercell of 88 atoms whose images lie 9.6 Å apart. There, at one mean-value k-point, away from Γ, VASP relaxed 73 defect structures with PBEsol, and then, with r²SCAN, the best at each charge that the defect held. A relaxation stops, often at its first step in the second functional, once it is predicted to gain under 4 meV more in the first or 8 meV in the second, and that gain is counted. One that runs out of steps may have up to 50 meV left. The size correction (after Kumagai and Oba) uses a static permittivity of 47 to 72 by axis.", "Each charge's spin was chosen at a k-point that splits degenerate levels, and in PBEsol unless another came close there, so a higher one may be the true one. Only the nearest neighbours are listed, so longer bonds may be left out.", "The remaining notes are on the crystal's structure and ground state.", "A real form can lie above another if it is made at high pressure or temperature. DFT can also misrank two forms, as r²SCAN puts rutile above anatase, and hcp Co above bcc.", "In a wide-gap oxide of Ti, V, Nb, Ta, Mo or W, the gap in r²SCAN is typically 0 to 15% below the measured edge of absorption, by our tests."], "caution": "Some of these results are doubtful; see the notes after them.", "values": {"stable_charges": null, "transition_levels": null, "formation_energy_with_fermi_level_at_valence_band_top_eV": null, "formation_energy_with_fermi_level_in_mid_gap_eV": null}, "structure": {"cell": {"a": 3.908, "b": 25.593, "c": 5.582}, "sites": [["La", "4a", 0, 0.0525, 0], ["La", "4a", 0, 0.2022, 0.417], ["Ti", "4a", 0, 0.337, 0.4581], ["Ti", "4a", 0, 0.4392, 0.9973], ["O", "4a", 0, 0.0497, 0.5272], ["O", "4a", 0, 0.1535, 1], ["O", "4a", 0, 0.2805, 0.6734], ["O", "4a", 0, 0.2976, 0.1935], ["O", "4a", 0, 0.383, 0.8091], ["O", "4a", 0, 0.4077, 0.3168], ["O", "4a", 0, 0.4889, 0.7371]], "relaxed_in": "r²SCAN", "starting_structure": "a calculated one from the Materials Project"}, "ground_state": {"method": "r²SCAN", "program": "our DFT code", "energy_above_hull_meV_per_atom": 7, "magnetic_order": "none"}, "notes_on_the_results": {"notes": ["The band edges are HSE06's, by our DFT code, 4.4 eV apart. Aligned by the mean electrostatic potential, HSE06's valence-band top lies 0.67 eV below r²SCAN's, and its conduction-band bottom 0.50 eV above r²SCAN's, whose gap is 3.28 eV with the supercell's settings. Unless it is said below, a deep level stays put while those edges move, so its depth changes by that edge's shift.", "The defect's levels aren't settled, since at a charge of +2 and −3 a run didn't finish or didn't settle, and at a charge of 0 and −4 the whole cell rearranged. Started from the same rearrangement, the perfect supercell falls by 0.76 eV in PBEsol, so at the search's rough settings the crystal itself isn't stable.", "The study goes on without counting those runs of the defect, so none of the numbers below is settled. That leaves no calculated state at a charge of −3 and −4, though one there may be stable. It may lie far lower, so any formation energy below may be far too high, and any charge beyond those that were calculated is a guess. Started from the distortion around one of the defect's states, the perfect supercell falls by 0.77 eV in PBEsol, and each state's energy may hold a gain of that kind. As the Fermi level rises through the gap, the defect's charge goes from +4 to +1, then 0, then −1, then −2. (+4/+1) lies 1.12 eV above the valence-band top and 3.33 eV below the conduction-band bottom. It takes more than one electron at once (negative U), and there the charge +3 lies 0.18 eV higher and +2 lies 0.23 eV higher. (+1/0) lies 1.61 eV above the valence-band top and 2.83 eV below the conduction-band bottom. (0/−1) lies 1.61 eV above the valence-band top and 2.83 eV below the conduction-band bottom. (−1/−2) lies 2.15 eV above the valence-band top and 2.29 eV below the conduction-band bottom.", "At a charge of −2, its 5 nearest O (at first 1.79 to 1.98 Å away) move by up to 0.4 Å outwards and 0.3 Å inwards, and two O have formed a bond of 1.49 Å. At a charge of −1, with one unpaired electron and 90% of the atoms' spin on two O, one O atom nearby moves 1.6 Å, and then has 1 O at 1.35 Å. At a charge of 0, one O atom nearby moves 1.5 Å towards the site, and then has 2 O at 1.44 to 1.49 Å. At a charge of +1, with one unpaired electron and 91% of the atoms' spin on three O, one O atom nearby moves 1.4 Å towards the site, and then has 2 O at 1.35 to 1.37 Å, while one other O atom moves 0.7 Å. At a charge of +4, with two unpaired electrons and 86% of the atoms' spin on four O, one O atom nearby moves 1.7 Å, and then has 2 O at 1.32 to 1.40 Å, while one other O atom moves 1.3 Å, and 5 atoms have between them formed 3 O–O bonds of 1.32 to 1.40 Å.", "Formation energy, not settled: 3.46 eV with the Fermi level in mid-gap (−0.82 eV at the valence-band top and −0.98 eV at the conduction-band bottom), under the conditions of growth that favour the defect most, with a chemical potential, counted from the element at 0 K, of −8.33 eV for Ti, in equilibrium with O₂ gas at 1000 K and 1 bar and solid La₂TiO₅ from the Materials Project. Under the conditions that favour it least, it costs 6.50 eV more. Where the energy is below zero, the defect would form until it had moved the Fermi level.", "At a charge of −1 the defect can capture an electron from the conduction-band bottom, which frees 2.29 eV. Its luminescence isn't settled, since its levels aren't, so these numbers are only for information. The atoms then move, by 12.0 amu^½ Å in mass-weighted distance, and give 1.35 eV to phonons, so the emission peaks at 0.94 eV. Of that relaxation, 0.30 eV is the correction for the cell's size, mostly for the ions' polarisation beyond it. The motion and its forces are only those within the cell. By the forces that set off that motion, the phonons' mean energy is 73 meV, and so the Huang–Rhys factor is 18. That makes the band 0.74 eV wide at half its height in the cold, and 0.79 eV at 300 K. The two states' parabolas cross 0.16 eV up, which is the classical barrier to capture without light. Any error in HSE06's gap passes into these energies.", "At a charge of +2, +1, 0, −2, −3 and −4 at least one starting structure didn't settle, or rearranged the whole cell, and is left out. It didn't settle on every site, so a lower one may have been missed. At a charge of −2 or above, the vacancy's holes can bond the anions around it in many ways. So further starting structures brought those anions together, or moved one towards the empty site. The most promising new structures, if any, were also relaxed in r²SCAN, and count where it finds them clearly lower. A still lower one isn't ruled out. The spin isn't settled, since with no unpaired electrons the charge of +4 lies only about 0.13 eV higher than with two.", "These further numbers aren't settled. A state at a charge of −4 isn't counted, since the whole cell rearranged. If it is counted, then by r²SCAN's own states, at +4, +3, +2, +1, 0, −1, −2 and −4, (−1/−4) lies 1.96 eV above the valence-band top. A rearranged cell's energy may include the 0.76 eV that the perfect supercell gains too. The formation energy in mid-gap is then 2.74 eV, under the conditions of growth that favour the defect most.", "The remaining notes are on the crystal's structure and ground state.", "The crystal lies 7 meV per atom above another structure of this formula, a measured one (COD 1001022) in space group P2_1."], "on_the_method": {"known_error": "This sort of defect wasn't checked systematically, but donors' levels deeper than 0.1 eV were 0.4 eV from measured ones on average, and anion vacancies' 0.6 eV; formation energies were 0.5 eV off for Schottky and Frenkel pairs, nearly all in halides, and a like calculation of neutral oxygen vacancies was 0.8 eV off."}}, "run_times": {"this_property": ["Our DFT code, r²SCAN single point (22 atoms, 40 k-points): 11 s on 4 vCPUs (AMD EPYC 9R45).", "Our DFT code, HSE06 single point with band energies (22 atoms, 36 k-points, bands at 2 k-points): 2.5 min on 16 vCPUs (AMD EPYC).", "Our DFT code, r²SCAN single point with band energies (22 atoms, 100 k-points, bands at 4 k-points): 28 s on 4 vCPUs (AMD EPYC).", "Our DFT code, r²SCAN DFPT Γ-point phonons, permittivity and Born charges with their ground state (22 atoms, 40 k-points, further k-points of its own for the field's response): 81 s on 16 vCPUs (AMD EPYC).", "Our DFT code, r²SCAN DFPT Γ-point phonons with their ground state (22 atoms, 160 k-points): 2.9 min on 16 vCPUs (AMD EPYC).", "pydefect, finite-size charge corrections, 68 runs: 1 to 4 s each on 4 vCPUs, summing to 2.9 min.", "Its runs, timed or not, include those on the perfect crystal, and any on an element, but not those behind its hull of competing phases."]}}